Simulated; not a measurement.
{"formula": "BaAgScSe3", "space_group": "P2_1/m", "property": "point defect", "of": {"defect": "Zr on Sc's site"}, "method": {"name": "HSE06 supercell at one k-point, with the atoms held where r²SCAN+rVV10 left them after a search in PBEsol, and corrected for its size", "program": "VASP 6.6.1, with our DFT code for the band gap and the permittivities, and pydefect 0.10.1 for the correction"}, "notes": ["Charges from +1 to −1 were calculated, in a supercell of 48 atoms whose images lie 10.5 Å apart. There, at one mean-value k-point, away from Γ, VASP relaxed ten defect structures with PBEsol, and then, with r²SCAN+rVV10, the best at each charge that the defect held. A relaxation stops, often at its first step in the second functional, once it is predicted to gain under 4 meV more in the first or 8 meV in the second, and that gain is counted. One that runs out of steps may have up to 50 meV left. The size correction (after Kumagai and Oba) uses a static permittivity of 13.0 to 18.9 by axis.", "Only the nearest neighbours are listed, so longer bonds may be left out.", "The remaining notes are on the crystal's structure and ground state.", "r²SCAN+rVV10 puts Cu's and Ag's filled d levels too high, so such a compound's gap is typically 0.6 to 1.1 eV too narrow, and can close."], "caution": "Some of these results are doubtful; see the notes after them.", "structure": {"cell": {"a": 8.223, "b": 4.133, "c": 9.457, "beta": 107.6}, "sites": [["Ag", "2e", 0.0871, 0.25, 0.0933], ["Ba", "2e", 0.2249, 0.25, 0.7607], ["Sc", "2e", 0.6813, 0.25, 0.6533], ["Se", "2e", 0.1038, 0.25, 0.3732], ["Se", "2e", 0.544, 0.25, 0.3568], ["Se", "2e", 0.7278, 0.25, 0.9533]], "relaxed_in": "r²SCAN+rVV10", "starting_structure": "a calculated one from the Alexandria database"}, "values": {"host_band_gap_eV": 1.41, "stable_charges": [1, 0], "transition_levels": [{"charges": "+1/0", "above_valence_band_eV": 1.28, "below_conduction_band_eV": 0.13}]}, "ground_state": {"method": "r²SCAN+rVV10", "program": "our DFT code", "energy_above_hull_meV_per_atom": 0, "magnetic_order": "none"}, "notes_on_the_results": {"notes": ["VASP then ran HSE06 on two of the defect's structures and on the perfect cell, with the atoms held. Those are the states that were stable in r²SCAN or might become so, with any other spin that lay lowest in PBEsol but that neither of the two could hold, and the hybrid hasn't tested any other charge. The valence-band top is the perfect cell's highest level, moved by r²SCAN's step from its k-point to the true top, and the gap of 1.4 eV is HSE06's by our DFT code.", "As the Fermi level rises through the gap, the defect's charge goes from +1 to 0. (+1/0) lies 1.28 eV above the valence-band top and 0.13 eV below the conduction-band bottom. No negative state was found to be stable in the gap.", "Counting from the valence-band top, the study from r²SCAN+rVV10's energies, in the same gap, has (+1/0) at 1.21 eV.", "At a charge of +1, it has 6 Se at 2.70 to 2.75 Å and 2 Ag at 3.24 Å, where Sc had 6 Se at 2.69 to 2.78 Å and 2 Ag at 3.30 Å. At a charge of 0, with one unpaired electron and 74% of the atoms' spin on one Zr, it has 6 Se at 2.72 to 2.80 Å and 2 Ag at 3.26 Å, where Sc had 6 Se at 2.69 to 2.78 Å and 2 Ag at 3.30 Å.", "Where Zr has a partly filled d or f shell, its levels are less sure, since its structures and spins come from semilocal functionals, and a hybrid too can misplace such a shell. At a charge of −1 the extra electrons spread widely from each of the search's usual starting structures that settled in PBEsol, whose conduction band lies too low. So four distorted starting structures were relaxed again at a k-point where that band lies 0.34 eV higher. None gave a settled structure with those electrons localised in the gap. A DX centre isn't ruled out.", "Another form of this crystal is 4 meV per atom lower, so this one may be unstable to a distortion that this supercell can't hold."], "on_the_method": {"known_error": "Twenty donors' levels were 0.13 eV from measured ones on average, but the eight deeper than 0.1 eV were 0.3 off and the worst 1.2."}}, "run_times": {"this_property": ["Our DFT code, r²SCAN single point, 2 runs (12 atoms): 12 s (36 k-points) and 22 s (120 k-points) on 4 vCPUs (AMD EPYC).", "Our DFT code, r²SCAN single point with band energies (12 atoms, 80 k-points, bands at 141 k-points): 20 s on 16 vCPUs (AMD EPYC).", "Our DFT code, r²SCAN single point with band energies (12 atoms, 80 k-points, bands at 21 k-points): 25 s on 4 vCPUs (AMD EPYC).", "Our DFT code, HSE06 single point with band energies (12 atoms, 48 k-points, bands at 1 k-point): 3.1 min on 16 vCPUs (AMD EPYC).", "Our DFT code, r²SCAN single point with band energies (12 atoms, 70 k-points, bands at 4 k-points): 17 s on 4 vCPUs (AMD EPYC).", "Our DFT code, r²SCAN DFPT Γ-point phonons, permittivity and Born charges with their ground state (12 atoms, 80 k-points, further k-points of its own for the field's response): 2.4 min on 16 vCPUs (AMD EPYC).", "pydefect, finite-size charge corrections, 12 runs: 2 to 3 s each on 4 vCPUs (AMD EPYC), summing to 25 s.", "Its runs, timed or not, include those on the perfect crystal, and the semilocal search for the defect's structures."]}}